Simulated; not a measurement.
{"formula": "La2CoSi2", "space_group": "C2/m", "property": "relaxed structure and formation energy", "method": {"name": "r²SCAN", "program": "dft", "known_error": "On magnetic metals in our tests, it missed measured formation enthalpies by 0.08 eV per atom and volumes by 2% on average. Its competing phases and elements may have used any of our builds. Put on one zero, their energies agreed within 0.13 meV per atom in nine of ten, but about one magnetic run in fifty ended in another state."}, "notes": ["The hull is built from a list of measured and predicted phases of these elements, in the same method. Most of those were relaxed by a learned potential and then loosely by DFT, which in a few left the potential's cell as it was.", "In our tests the cohesive energies of 22 transition metals missed by 0.4 eV per atom on average, and a compound carries its elements' errors in proportion.", "The states at the Fermi level are averaged over about 0.1 eV.", "A label such as La1 counts that element's sites, in the structure's order.", "The formation energy is relative to double hcp La, ferromagnetic fcc Co (lower in r²SCAN than its usual form) and diamond Si.", "r²SCAN puts the magnetic metals Cr, Fe and Co too low in energy beside many of their compounds, so one that has been made can seem unstable, most of all where that element is among its competing phases. In our tests, the formation energies of CoSb, Co₂P, Zr₂Co, HfCo₂, FeGe, FeSi and Cr₃Si lay about 0.1 to 0.2 eV per atom above measured ones, but those of Pt's alloys with Cr or Fe (CrPt₃, FePt, FePt₃ and Fe₃Pt) lay about as far below.", "r²SCAN can give a metal moments that are too large, or that the real one lacks, and can choose the wrong order."], "caution": "Some of these results are doubtful; see the notes after them.", "values": {"formation_energy_eV_per_atom": -0.622, "energy_above_hull_meV_per_atom": 86, "cohesive_energy_eV_per_atom": 5.01, "band_gap_eV": 0.0, "states_at_fermi_level_per_eV_per_atom": 0.35, "unenhanced_sommerfeld_coefficient_mJ_per_K2_per_mol_of_atoms": 0.83, "density_g_per_cm3": 5.74, "volume_Å3_per_atom": 22.74, "magnetic_order": "antiferromagnetic", "kind_of_order_is_decided_in_this_method": true, "net_moment_μB_per_formula_unit": 0.0, "dimensions_of_bonding": 3, "is_polar": false, "nearest_neighbours_Å": {"Co–Si": 2.36, "La–Co": 2.97}, "neighbours": {"La1": "2 Co at 2.97 Å, 6 Si at 3.03 to 3.37 Å and 6 La (2 at 3.48, 1 at 3.96 and 3 at 4.06 Å)", "La2": "4 Co (1 at 3.09, 1 at 3.29 and 2 at 3.37 Å) and 7 Si at 3.15 to 3.30 Å", "Co": "3 Si (1 at 2.36 and 2 at 2.44 Å) and 6 La at 2.97 to 3.37 Å", "Si1": "2 Co at 2.44 Å, 1 Si at 2.45 Å and 6 La at 3.03 to 3.30 Å", "Si2": "1 Co at 2.36 Å, 1 Si at 2.45 Å (Co–Si–Si 115°) and 7 La at 3.09 to 3.37 Å"}, "lowest_mixture_of_other_formulas": [{"formula": "LaCoSi", "space_group": "P4/nmm", "share_of_atoms": 0.6, "formation_energy_eV_per_atom": -0.642, "structure_is_from": "the Materials Project"}, {"formula": "LaSi", "space_group": "Cmcm", "share_of_atoms": 0.4, "formation_energy_eV_per_atom": -0.809, "structure_is_from": "the Materials Project"}], "energy_above_that_mixture_meV_per_atom": 86}, "structure": {"cell": {"a": 11.199, "b": 4.247, "c": 10.871, "beta": 118.38}, "sites": [["La", "4i", 0.1137, 0, 0.4055], ["La", "4i", 0.2929, 0, 0.8558], ["Co", "4i", 0.4612, 0, 0.1998], ["Si", "4i", 0.0387, 0, 0.9117], ["Si", "4i", 0.403, 0, 0.3819]], "relaxed_in": "r²SCAN", "before_relaxation": {"source": "a guess, made by putting other elements into a known structure and scaling its cell", "space_group": "C2/m", "cell": {"a": 10.917, "b": 4.204, "c": 11.047, "beta": 118.53}, "sites": [["La", "4i", 0.0958, 0, 0.3907], ["La", "4i", 0.2924, 0, 0.8552], ["Co", "4i", 0.4437, 0, 0.1939], ["Si", "4i", 0.0464, 0, 0.919], ["Si", "4i", 0.3837, 0, 0.3868]]}}, "notes_on_the_results": {"notes": ["DFT reaches this structure both by itself and after a learned potential has taken the relaxation's first steps. No distortion of lower symmetry was looked for, except any that an order of spins or orbitals brings, so the crystal may be unstable against one.", "Another structure of this formula, one built by analogy in space group C2/m too but with its atoms arranged differently, lies 6 meV per atom below the crystal. That structure has a formation energy of −0.628 eV per atom and 22.2 Å³ per atom, and is listed with 10 atoms in its primitive cell. On its own mesh of k-points, that structure's gap is zero in r²SCAN.", "In its magnetic order, a distortion shifts atoms by up to 0.02 Å, which is averaged out in the structure that is given."]}, "run_times": {"relaxation_and_ground_state": ["The learned potential PET-OMat, first guess at the structure, which DFT may not use (10 atoms): 8 s on 4 vCPUs (AMD EPYC).", "r²SCAN single point, 3 runs (10 atoms): from 12 s (48 k-points, spin-polarised) to 41 s (240 k-points, light settings) on 4 vCPUs (Intel Xeon), summing to 69 s.", "r²SCAN single point, 20 runs (spin-polarised): from 14 s (20 atoms, 120 k-points, light settings) to 3.5 min (20 atoms, 256 k-points) on 16 vCPUs, summing to 17 min.", "r²SCAN relaxation, 5 runs (spin-polarised): from 21 s (10 atoms, 100 k-points, 6 steps) to 2.5 min (20 atoms, 96 k-points, 6 steps) on 16 vCPUs (Intel Xeon), summing to 8.8 min.", "r²SCAN single point with band energies (20 atoms, 256 k-points, bands at 274 k-points, spin-polarised): 5.2 min on 16 vCPUs (Intel Xeon).", "Together these used 8.4 vCPU-hours."]}}